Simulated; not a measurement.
{"formula": "MoSe2", "space_group": "P6_3/mmc", "property": "self-trapping of a carrier as a small polaron", "of": {"carrier": "hole"}, "method": {"name": "r²SCAN+rVV10 supercell at one k-point, searched from several distortions in PBEsol, with the carrier's self-interaction avoided by taking its energy from an orbital of the distorted, neutral cell and its forces from a run with a twentieth of it", "program": "VASP 6.6.1, with our DFT code for the permittivities", "known_error": "In 34 cases in oxides and halides, of which only three were free holes, it agreed with measurement on whether a carrier traps itself."}, "notes": ["A starting distortion around a single atom was calculated for Mo and Se."], "caution": "The crystal's structure or ground state is in some doubt; see the notes after the results.", "structure": {"cell": {"a": 3.305, "c": 13.092}, "sites": [["Mo", "2c", "1/3", "2/3", 0.25], ["Se", "4f", "1/3", "2/3", 0.6234]], "relaxed_in": "r²SCAN+rVV10", "starting_structure": "a calculated one from the Materials Project"}, "values": {"trapping_energy_eV": 0.0}, "ground_state": {"method": "r²SCAN+rVV10", "program": "our DFT code", "energy_above_hull_meV_per_atom": 0, "magnetic_order": "none"}, "notes_on_the_results": {"notes": ["The supercell has 54 atoms, and its images lie 9.9 Å apart. In that cell, at one mean-value k-point, away from Γ, VASP relaxed five starting distortions with PBEsol, in which none bound the hole, and then the likeliest of them with r²SCAN+rVV10. In r²SCAN+rVV10, at that k-point, the undistorted cell's highest filled orbital is 73% on Mo and 27% on Se, counting only what lies within spheres about the atoms.", "No self-trapped hole was found. From the likeliest starting structure it spread too far to count as localised in both functionals, even when the forces that it exerts on the atoms were artificially increased. So the trapping energy is given as 0. A large polaron, wider than the cell, isn't ruled out.", "The remaining notes are on the crystal's structure and ground state.", "At its size, the gap in r²SCAN+rVV10 is typically 20 to 40% too narrow, by our tests, and can be under half the real one."]}, "run_times": {"this_property": ["Our DFT code, r²SCAN single point, 2 runs (6 atoms): 9 s (98 k-points) and 13 s (363 k-points) on 4 vCPUs (Intel Xeon).", "Our DFT code, r²SCAN single point with band energies, 2 runs (6 atoms, 98 k-points): 8 s (bands at 70 k-points) and 12 s (bands at 18 k-points) on 4 vCPUs (Intel Xeon).", "Our DFT code, r²SCAN DFPT Γ-point phonons, permittivity and Born charges with their ground state (6 atoms, 300 k-points, 300-point k-mesh for the density and further k-points of its own for the field's response): 25 s on 16 vCPUs (AMD EPYC)."]}}